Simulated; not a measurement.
{"formula": "C4H6N4O2", "space_group": "Cmcm", "property": "band gap", "method": {"name": "HSE06, without phonons or spin–orbit coupling, but for the values that name the coupling", "program": "dft", "known_error": "In our tests on crystals of molecules or rare-gas atoms, HSE06's gap was 2 to 4.6 eV narrower than our G₀W₀'s and 3.8 narrower than one measured band gap, though 0.3 above one edge of absorption."}, "notes": ["Coordinates of k are in the reciprocal axes of the conventional cell."], "structure": {"cell": {"a": 7.403, "b": 6.997, "c": 10.548}, "sites": [["C", "8f", 0, 0.2019, 0.0679], ["C", "8g", 0.1057, 0.0508, 0.25], ["H", "8g", 0.1655, 0.9088, 0.25], ["H", "16h", 0.2231, 0.3377, 0.5974], ["O", "8f", 0, 0.2801, 0.5381], ["N", "16h", 0.1493, 0.1519, 0.1345]], "relaxed_in": "r²SCAN+rVV10", "starting_structure": "a measured one from the Crystallography Open Database"}, "values": {"band_gap_eV": 6.43, "gap_type": "indirect", "valence_top_at": "Γ", "conduction_bottom_at": "zone-boundary point k = (1, 0, 0)", "least_direct_gap_eV": 6.55, "least_direct_gap_at": "Γ", "band_gap_with_spin_orbit_eV": 6.43}, "ground_state": {"method": "r²SCAN+rVV10", "program": "dft", "energy_above_hull_meV_per_atom": 77, "band_gap_eV": 5.34, "magnetic_order": "none"}, "notes_on_the_results": {"notes": ["Spin–orbit coupling doesn't change the gap in r²SCAN on this structure, and so is taken not to change HSE06's.", "The remaining notes are on the crystal's structure and ground state.", "Its volume ends 7% smaller and its cell's b ends 7% shorter than in the measured structure from which it began. The calculation leaves out thermal and zero-point expansion."]}, "run_times": {"this_property": ["HSE06 single point with band energies (32 atoms, 18 k-points, bands at 4 k-points): 14 s on 16 vCPUs (AMD EPYC).", "r²SCAN single point (32 atoms, 48 k-points): 8 s on 4 vCPUs (AMD EPYC).", "r²SCAN single point (32 atoms, 144 k-points): 7 s on 16 vCPUs (AMD EPYC).", "r²SCAN single point with band energies (32 atoms, 48 k-points, bands at 58 k-points): 9 s on 16 vCPUs (AMD EPYC).", "r²SCAN single point with band energies (32 atoms, 48 k-points, bands at 8 k-points): 10 s on 4 vCPUs (AMD EPYC).", "r²SCAN+SOC single point with band energies (32 atoms, 48 k-points, with a search for the band edges over many further k-points): 14 s on 16 vCPUs (AMD EPYC).", "Together these used 13 vCPU-minutes.", "Of these, the runs added for a study of the band edges with spin–orbit coupling (methods run: r²SCAN, r²SCAN+SOC) used 9.2 vCPU-minutes.", "A calculation may also rest on runs that weren't added for it."]}}